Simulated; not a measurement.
{"formula": "MgMn5O9F", "space_group": "P1", "property": "refractive index and optical absorption", "method": {"name": "r²SCAN+U by independent particles, moved to HSE06's gap, without excitons, local fields, phonons or spin–orbit coupling", "program": "dft", "known_error": "We have no test on magnets, and in our tests on 54 other crystals with direct gaps over 1.2 eV, it missed the refractive index measured below the gap by 3% on average."}, "notes": ["In a magnet one shift for all transitions is crude, and those within an ion's own shell, which colour many such crystals, are missing.", "The onsets share the error of HSE06's gap. In our tests on 44 magnetic insulators of 3d metals, HSE06 missed the measured gap, mostly an edge of absorption, by 0.7 eV on average, and was usually too wide.", "Coordinates of k are in the reciprocal axes of the conventional cell.", "The remaining notes are on the crystal's structure and ground state.", "In our tests on oxides, the gap in r²SCAN with a U missed measured ones by 0.5 eV on average, and was about as often too wide as too narrow.", "r²SCAN+U can choose the wrong magnetic order, or give one to a crystal that really has none."], "caution": "The crystal's structure or ground state is in some doubt; see the notes after the results.", "structure": {"cell": {"a": 5.01, "b": 5.201, "c": 7.954, "alpha": 70.98, "beta": 72.58, "gamma": 78.13}, "sites": [["Mg", "1a", 0, 0, 0], ["Mn", "1a", 0.1023, 0.4732, 0.2875], ["Mn", "1a", 0.2964, 0.4986, 0.8895], ["Mn", "1a", 0.4772, 0.4773, 0.4896], ["Mn", "1a", 0.6982, 0.5196, 0.0855], ["Mn", "1a", 0.8804, 0.5049, 0.6965], ["O", "1a", 0.049, 0.292, 0.1165], ["O", "1a", 0.1191, 0.6512, 0.4601], ["O", "1a", 0.203, 0.2822, 0.772], ["O", "1a", 0.3573, 0.7149, 0.0274], ["O", "1a", 0.4708, 0.3119, 0.3075], ["O", "1a", 0.5185, 0.665, 0.6554], ["O", "1a", 0.6574, 0.3063, 0.9358], ["O", "1a", 0.7755, 0.7098, 0.2245], ["O", "1a", 0.9513, 0.7248, 0.8732], ["F", "1a", 0.8142, 0.2429, 0.5335]], "relaxed_in": "r²SCAN+U (U = 1.7 eV on Mn)", "starting_structure": "a calculated one from the Materials Project"}, "values": {"refractive_index_at_long_wavelengths": 2.11, "electronic_permittivity": 4.49, "refractive_index_at_589_nm": 2.21, "refractive_index_at_589_nm_by_polarisation": {"nearly perpendicular to the ac plane": 1.94, "at 34° from c": 2.28, "at 17° from a": 2.4}, "birefringence_at_long_wavelengths": 0.387, "birefringence_at_589_nm": 0.454, "abbe_number": 15, "onset_of_direct_absorption_at_1_per_μm_eV": 3.1, "onset_above_band_gap_eV": 0.14, "onset_of_direct_absorption_at_10_per_μm_eV": 4.05, "direct_absorption_at_589_nm_per_μm": 0, "efficiency_of_an_ideal_solar_cell_0.5_μm_thick_by_direct_absorption_percent": 3.4}, "ground_state": {"method": "r²SCAN+U", "program": "dft", "energy_above_hull_meV_per_atom": 92, "magnetic_order": "ferrimagnetic", "kind_of_order_is_decided_in_this_method": false}, "notes_on_the_results": {"notes": ["Every transition is moved up by 1.34 eV, which makes the least direct gap 3.03 eV, as in HSE06. The band gap in HSE06 is 2.96 eV, and without phonons nothing is absorbed between the two. The calculated cell is nearly 5 copies of a smaller one, whose bands it folds together, so the least direct gap here may be an indirect gap of that smaller cell.", "The transition across r²SCAN+U's least direct gap, at a point near k = (0.4, 0.32, −0.19) in this cell's folded zone, is weak: its Kane energy 2|p|²/m is 0.04 eV, as a mean over polarisations. The first transition at that point whose mean Kane energy is 1 eV or more lies 2.77 eV higher.", "Some polarisation reaches 1 per μm at 3.06 eV, and at 3.31 eV all of them do, a spread of 0.25 eV. The first polarisation lies at 9° from a and the last nearly perpendicular to the ac plane, 81° apart.", "Up to 10 eV, the mean ε₂, smoothed by 0.1 eV, has peaks of 5.5 at 5.4 eV and 4.9 at 6.9 eV.", "The mean indices, the absorption, its onsets and the efficiency are from n and k averaged over the three principal polarisations, whose permittivities are the eigenvalues of the complex tensor. The electronic permittivity is the mean of those eigenvalues in the static limit, and so needn't be the mean index squared.", "Sunlight (AM1.5G) offers 2.1 mA/cm² above the band gap of 2.96 eV, of which a film 500 nm thick on a mirror, with no reflection at its front, absorbs 1.4 by direct transitions. With only the radiative loss of a perfect absorber with that gap, a film's efficiency would be 3.4%.", "The remaining notes are on the crystal's structure and ground state.", "Learned potentials relaxed some other structures of this formula and put them higher, and DFT didn't calculate them, so one may still be lower.", "The magnetic order is undecided, since the lowest states are too close to rank with confidence.", "The gap depends on the order: in r²SCAN+U and on the same k-points, another state, with opposed spins and no net moment, has a gap that is 0.09 eV wider."]}, "run_times": {"this_property": ["HSE06 single point with band energies (16 atoms, 40 k-points, bands at 8 k-points, spin-polarised): 60 s on 16 vCPUs (AMD EPYC).", "r²SCAN+U single point with independent-particle optics (16 atoms, 270 k-points, 146 bands, k·p interpolation between the k-points, spin-polarised): 2.6 min on 16 vCPUs (AMD EPYC).", "r²SCAN+U single point with independent-particle optics (16 atoms, 270 k-points, 1 k-point for the optics, 48 empty bands, spin-polarised): 2.0 min on 16 vCPUs (AMD EPYC).", "Together these used 89 vCPU-minutes."]}}